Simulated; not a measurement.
{"formula": "GaRhF6", "space_group": "R-3", "property": "electric field gradients and quadrupole couplings", "method": {"name": "r²SCAN", "program": "dft", "known_error": "In our tests on 74 crystals, 83 quadrupole couplings of various elements lay typically 10% from the measured ones, and within 25% four times in five, though small ones can be far off."}, "notes": ["The gradients are for atoms at rest. Vzz is the tensor's principal value of largest size. A coupling is the size of eQVzz/h, for the isotope's tabulated quadrupole moment Q (Stone, IAEA, INDC(NDS)-0833, 2021).", "The remaining notes are on the crystal's structure and ground state.", "In our tests on compounds of Rh, Ir, Pd, Pt or Au with oxygen or a halogen, the gap in r²SCAN was typically 30 to 50% narrower than HSE06's, which may itself be too wide."], "structure": {"cell": {"a": 4.899, "c": 13.388}, "sites": [["Ga", "3a", 0, 0, 0], ["Rh", "3b", 0, 0, 0.5], ["F", "18f", 0.009, 0.3591, 0.7478]], "relaxed_in": "r²SCAN", "starting_structure": "a calculated one, made by putting other elements into a structure from the Materials Project or the Crystallography Open Database and relaxing it with the learned potential PET-OMat"}, "values": {"sites": {"Ga": {"Vzz_1e21_V_per_m2": -0.56, "asymmetry": 0.0, "Vzz_axis": "along c", "isotope": "69Ga", "quadrupole_coupling_size_MHz": 2.31, "highest_NQR_line_MHz": 1.16}, "Rh": {"Vzz_1e21_V_per_m2": -0.017, "asymmetry": 0.0}, "F": {"Vzz_1e21_V_per_m2": 17.6, "asymmetry": 0.36}}}, "ground_state": {"method": "r²SCAN", "program": "dft", "energy_above_hull_meV_per_atom": 25, "magnetic_order": "none"}, "notes_on_the_results": {"notes": ["By Löwdin's projections, Ga's p orbital along the axis of Vzz holds 0.37 electrons, and the two across it 0.36 each on average. These counts move charge from anions to cations, so they compare only between sites with like neighbours, and to about 0.03 electron. In our tests an imbalance of under 0.2 electron followed the gradient poorly."]}, "run_times": {"this_property": ["r²SCAN single point with electric field gradients (8 atoms, 432 k-points): 9 s on 4 vCPUs (AMD EPYC).", "r²SCAN single point (8 atoms, 432 k-points): 9 s on 4 vCPUs (AMD EPYC).", "Together these used 72 vCPU-seconds."]}}